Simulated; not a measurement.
{"material": "amorphous As₄₀Se₆₀", "family": "infrared chalcogenide glasses", "design": {"base": "As", "second": "Se", "second_percent": 60, "third": null, "third_percent": 0, "fourth": null, "fourth_percent": 0}, "nominal_atomic_percent": {"As": 40.0, "Se": 60.0}, "method": "One cell of this glass, which learned potentials quenched from the melt and DFT then relaxed. One cell's values scatter about the glass's. The melts were cooled under a load, which was chosen to bring six trial glasses near their measured densities. So fast a quench leaves more disorder than a real glass has, and the composition may really crystallise or unmix. VASP then calculated the cells in r²SCAN+rVV10 at one k-point, without spin. A cell counts as relaxed if no force is over 0.15 eV/Å. A learned potential proposes how the ions follow a strain or a field, and directions in which it slides are pinned. That can leave one cell's modulus a fifth too high. The moduli are Voigt's averages, an upper bound. Neighbours are counted within 0.4 Å of the sum of their covalent radii but not across four-membered rings, and their means are over the atoms. The mean bond length averages each kind of bond's median. The formation energy is from the elements' crystals and molecules, whose runs had their own cutoff and k-meshes, with no correction. The electrons' responses are plain r²SCAN's. The spectrum is of independent electrons on a finer mesh, with the empty bands raised by HSE06's shift. Tauc's line is fitted where α is 100,000 to 400,000 per cm. The index is at 1550 nm, from that spectrum alone. The index leaves out the defects' absorption, below the Tauc gap or under 0.25 eV in r²SCAN. A nearly gapless cell's index can be a fifth from the others'.", "check_against_measurements": {"summary": "Against measurements on chalcogenide films and glasses, this method's mean error, and its root-mean-square error in a change, were: density 3% low and 4% (32 cases, and 1 with no value); Young's modulus 14% low and 20% (32 cases); index 7% high and 11% (18 cases); dielectric constant κ 4% high and 24% (8 cases, and 2 with no value); Tauc gap 22% low and 29% (27 cases). Over amorphous materials of all sorts, they were 1% high and 2% for 50 bond lengths, and 1% high and 13% for 53 coordination numbers. Between like materials the Tauc gap did no better than predicting no change. There were too few cases to judge dielectric constant κ. No formation energy or thermal conductivity was compared.", "properties": {"density": {"bar": "met", "least_change_taken_as_resolved": "10%"}, "Young's modulus": {"bar": "missed, with an error in a change of 20%, against a bar of 13% and 44% for predicting no change", "least_change_taken_as_resolved": "22%"}, "refractive index": {"bar": "missed, with an error in a change of 11%, against a bar of 3.5% and 22% for predicting no change", "least_change_taken_as_resolved": "13%"}, "mean bond length": {"bar": "missed, with an error in a change of 2.7% among films, against a bar of 2% and 22% for predicting no change", "least_change_taken_as_resolved": "4%"}, "mean coordination number": {"bar": "missed, with an error in a change of 13% (15% among films), against a bar of 10% and 69% for predicting no change", "least_change_taken_as_resolved": "17%"}}, "failed": {"Tauc gap, between like materials": "an error in a change of 29%, against a bar of 9% and 24% for predicting no change"}}, "atoms_in_the_cell": {"As": 40, "Se": 60}, "density_g_per_cm3": 4.353, "youngs_modulus_gpa": 14.25, "mean_coordination": 2.38, "mean_bond_length_angstrom": 2.425, "formation_energy_ev_per_atom": -0.027, "static_dielectric_constant": 10.617, "refractive_index": 2.823, "tauc_gap_ev": 1.521, "bulk_modulus_gpa": 11.896, "shear_modulus_gpa": 5.479, "electronic_dielectric_constant": 7.688, "hse06_gap_between_levels_at_gamma_ev": 1.358, "failures": [], "structure_from_the_learned_potential": {"cubic_cell_side_angstrom": 14.214, "positions_angstrom": {"As": [[10.156, 7.875, 9.265], [7.533, 3.288, 6.769], [12.526, 5.8, 0.124], [5.762, 12.198, 10.527], [9.163, 1.554, 4.033], [4.288, 3.217, 1.49], [12.288, 2.0, 7.549], [1.164, 4.58, 10.716], [1.6, 1.125, 2.109], [0.238, 8.63, 0.047], [12.314, 0.889, 1.408], [12.506, 5.301, 8.692], [5.09, 7.335, 9.662], [7.851, 8.585, 2.819], [8.022, 11.059, 2.842], [3.309, 13.213, 12.903], [5.544, 11.17, 4.797], [10.333, 13.658, 6.929], [12.193, 10.716, 8.135], [1.621, 1.365, 8.509], [13.237, 9.279, 3.222], [8.157, 8.764, 6.451], [4.448, 2.852, 7.937], [6.869, 3.4, 12.543], [13.174, 2.271, 13.751], [3.894, 10.391, 7.635], [6.53, 5.261, 9.509], [1.672, 6.98, 3.718], [0.584, 12.81, 7.091], [9.318, 11.218, 4.974], [9.042, 1.614, 0.406], [13.853, 13.245, 12.673], [0.774, 4.901, 6.711], [2.202, 7.875, 11.214], [3.701, 12.519, 2.429], [11.41, 8.57, 12.426], [10.053, 11.646, 10.819], [2.481, 5.77, 0.214], [10.989, 12.282, 3.473], [5.486, 9.21, 12.325]], "Se": [[6.266, 1.343, 7.485], [7.429, 3.193, 4.366], [4.693, 0.048, 11.252], [3.657, 6.344, 12.374], [12.241, 0.73, 12.135], [6.798, 7.975, 13.931], [6.896, 8.722, 10.432], [7.479, 0.364, 13.256], [0.124, 8.207, 5.079], [10.062, 1.255, 8.46], [5.233, 13.454, 4.003], [4.843, 3.665, 10.179], [8.36, 14.047, 5.515], [3.792, 10.889, 10.158], [12.425, 5.931, 2.537], [13.012, 11.35, 4.416], [4.289, 14.211, 0.698], [9.429, 9.887, 12.46], [6.628, 7.916, 4.767], [3.003, 2.585, 3.428], [4.339, 5.652, 1.742], [4.729, 8.07, 7.431], [2.195, 5.299, 8.633], [1.053, 9.825, 1.948], [8.647, 0.47, 11.23], [12.015, 0.6, 5.596], [1.519, 0.53, 12.386], [5.704, 8.814, 1.634], [7.37, 5.65, 11.774], [12.231, 8.295, 8.092], [5.49, 4.62, 6.653], [13.362, 3.442, 10.029], [0.091, 6.658, 11.361], [13.708, 1.874, 3.089], [8.703, 2.868, 11.1], [5.913, 11.605, 7.164], [8.792, 6.744, 7.584], [2.688, 5.651, 5.442], [0.891, 2.46, 6.419], [10.72, 5.697, 10.232], [1.714, 13.391, 3.49], [12.415, 11.156, 10.477], [10.114, 8.922, 5.04], [6.344, 11.423, 12.763], [11.331, 3.778, 13.768], [8.111, 0.377, 2.216], [0.533, 10.625, 8.058], [9.261, 10.971, 8.729], [10.495, 7.044, 14.1], [1.81, 9.666, 12.776], [12.592, 10.087, 13.888], [13.575, 13.131, 0.866], [2.81, 13.77, 7.451], [11.474, 4.189, 6.805], [13.966, 14.08, 8.99], [10.172, 10.962, 1.654], [2.537, 3.398, 14.012], [3.364, 10.321, 4.807], [7.843, 3.733, 0.536], [0.315, 5.027, 3.048]]}}, "structure_relaxed_by_dft": {"cubic_cell_side_angstrom": 14.343, "positions_angstrom": {"As": [[10.125, 7.93, 9.213], [7.456, 3.129, 6.914], [12.546, 5.763, 0.12], [5.831, 12.903, 10.455], [9.064, 1.462, 4.106], [4.628, 3.304, 1.837], [12.288, 2.136, 7.702], [1.26, 4.736, 10.773], [1.684, 1.197, 1.997], [0.295, 8.559, 0.064], [12.397, 0.802, 1.425], [12.631, 5.465, 8.754], [5.184, 7.335, 9.474], [8.49, 8.751, 2.723], [8.212, 11.208, 2.98], [3.396, 13.426, 13.067], [5.689, 11.292, 4.83], [10.365, 13.842, 7.074], [12.281, 10.886, 8.386], [1.51, 1.432, 8.73], [13.272, 9.369, 3.327], [8.21, 8.677, 6.258], [4.4, 2.714, 8.278], [6.97, 3.435, 12.695], [13.339, 2.241, 13.969], [3.856, 9.878, 7.221], [6.599, 5.238, 9.565], [1.457, 6.918, 3.714], [0.445, 13.005, 7.319], [9.498, 11.297, 5.136], [9.103, 1.598, 0.508], [13.999, 13.357, 12.754], [0.765, 4.926, 6.806], [2.34, 8.088, 11.433], [3.927, 12.666, 2.281], [11.243, 8.456, 12.774], [9.93, 11.871, 11.032], [2.647, 5.561, 0.184], [11.162, 12.535, 3.737], [5.355, 9.801, 11.695]], "Se": [[6.234, 1.213, 7.797], [7.229, 2.973, 4.525], [4.633, 0.396, 11.469], [3.829, 6.656, 12.709], [12.489, 0.804, 12.216], [7.5, 8.313, 13.555], [6.923, 8.859, 10.102], [7.577, 0.396, 13.402], [0.04, 8.219, 5.157], [10.042, 1.327, 8.555], [5.169, 13.55, 4.153], [4.88, 3.775, 10.423], [8.369, 14.055, 5.626], [4.002, 11.278, 10.242], [12.395, 5.905, 2.538], [13.208, 11.495, 4.474], [4.533, 0.046, 0.687], [9.282, 9.944, 12.989], [6.997, 7.763, 4.373], [2.987, 2.554, 3.485], [4.342, 5.764, 1.888], [5.174, 7.808, 7.112], [2.298, 5.327, 8.646], [0.935, 9.852, 1.989], [8.746, 0.486, 11.346], [12.013, 0.729, 5.753], [1.521, 0.571, 12.821], [6.55, 9.091, 1.163], [7.488, 5.683, 11.818], [12.265, 8.472, 8.189], [5.373, 4.409, 6.859], [13.55, 3.658, 10.151], [0.254, 6.856, 11.388], [13.896, 1.59, 3.118], [8.805, 2.917, 11.233], [5.543, 11.607, 7.233], [8.944, 6.709, 7.447], [2.595, 5.691, 5.428], [0.849, 2.462, 6.575], [10.796, 5.843, 10.255], [1.77, 13.365, 3.02], [12.219, 11.167, 10.787], [10.333, 9.006, 5.039], [6.546, 11.75, 12.48], [11.459, 3.709, 13.856], [7.979, 0.385, 2.252], [0.393, 10.817, 8.379], [9.041, 11.468, 9.008], [10.369, 6.772, 14.27], [1.654, 9.855, 12.897], [12.568, 9.778, 14.295], [13.334, 13.043, 0.72], [2.679, 13.885, 7.745], [11.602, 4.311, 6.883], [13.942, 14.309, 9.19], [10.325, 11.499, 1.73], [3.404, 3.294, 14.075], [3.55, 10.111, 4.808], [7.965, 3.762, 0.583], [0.088, 4.943, 3.19]]}}, "run_times": ["melt and quench on a learned NEP in LAMMPS, and an anneal on PET-MAD-S 1.6, 6 runs (100 atoms): 1,158 to 1,281 s each on 4 vCPUs (AMD EPYC).", "r²SCAN+rVV10 relaxation in VASP, 6 runs (100 atoms): 591 to 2,623 s each on 16 vCPUs (AMD EPYC, Intel Xeon).", "r²SCAN response to a field in VASP, 3 runs (100 atoms): 1,380 to 2,401 s each on 16 vCPUs (AMD EPYC, Intel Xeon).", "r²SCAN+rVV10 force constants in VASP, 3 runs (100 atoms): 415 to 450 s each on 16 vCPUs (AMD EPYC, Intel Xeon).", "r²SCAN+rVV10 elastic constants in VASP, 6 runs (100 atoms): 533 to 1,051 s each on 16 vCPUs (AMD EPYC, Intel Xeon).", "HSE06 levels in VASP, 4 runs (100 atoms): 165 to 238 s each on 16 vCPUs (AMD EPYC, Intel Xeon).", "r²SCAN optical spectrum in VASP, 4 runs (100 atoms): 398 to 748 s each on 16 vCPUs (AMD EPYC, Intel Xeon).", "r²SCAN response to a field in VASP, with no result: 75 s on 16 vCPUs (AMD EPYC)."]}